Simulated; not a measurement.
{"formula": "NaLa(NH2)4", "space_group": "Cc", "property": "relaxed structure and formation energy", "method": {"name": "r²SCAN", "program": "dft", "known_error": "On compounds other than oxides and halides in our tests, it missed measured formation enthalpies by 0.06 eV per atom and volumes by 1.6% on average. Its competing phases and elements may have used any of our builds. Put on one zero, their energies agreed within 0.13 meV per atom in nine of ten, but about one magnetic run in fifty ended in another state."}, "notes": ["A learned potential took the relaxation's first steps, and DFT finished it. No distortion of lower symmetry was looked for, except any that an order of spins or orbitals brings, so the crystal may be unstable against one.", "The hull is built from a list of measured and predicted phases of these elements, in the same method. Most of those were relaxed by a learned potential and then loosely by DFT, which in a few left the potential's cell as it was.", "The formation energy leaves out zero-point energy, which matters with so much hydrogen, and in our tests those of compounds rich in N–H bonds lay 0.06 to 0.19 eV per atom below their measured enthalpies.", "A label such as N1 counts that element's sites, in the structure's order.", "The gap in r²SCAN is typically 20 to 30% too narrow, by our tests."], "structure": {"cell": {"a": 7.217, "b": 15.519, "c": 6.303, "beta": 123.68}, "sites": [["Na", "4a", 0, 0.0598, 0], ["La", "4a", 0.0027, 0.1744, 0.4949], ["N", "4a", 0.2343, 0.0584, 0.4951], ["N", "4a", 0.2684, 0.3046, 0.5151], ["N", "4a", 0.2541, 0.4303, 0.0162], ["N", "4a", 0.2615, 0.1928, -0.0238], ["H", "4a", 0.1426, 0.3428, 0.3803], ["H", "4a", 0.1722, 0.4668, 0.8538], ["H", "4a", 0.1286, 0.4139, 0.0379], ["H", "4a", 0.1872, 0.2181, 0.0606], ["H", "4a", 0.3225, 0.2721, 0.4185], ["H", "4a", 0.3001, 0.0173, 0.4273], ["H", "4a", 0.3657, 0.067, 0.6799], ["H", "4a", 0.3802, 0.152, 0.1103]], "relaxed_in": "r²SCAN", "before_relaxation": {"source": "a guess, made by putting other elements into another crystal's structure, and relaxing or resizing it with learned potentials", "space_group": "Cc", "cell": {"a": 7.258, "b": 16.31, "c": 6.09, "beta": 123.62}, "sites": [["Na", "4a", 0, 0.0416, 0], ["La", "4a", 0.0129, 0.1801, 0.5022], ["N", "4a", 0.2449, 0.0674, 0.4955], ["N", "4a", 0.2533, 0.3074, 0.5029], ["N", "4a", 0.2711, 0.4285, 0.0109], ["N", "4a", 0.2743, 0.1937, 0.0009], ["H", "4a", 0.1275, 0.3471, 0.3835], ["H", "4a", 0.1638, 0.4603, 0.8426], ["H", "4a", 0.1734, 0.4093, 0.0725], ["H", "4a", 0.2038, 0.2085, 0.101], ["H", "4a", 0.3148, 0.2898, 0.3953], ["H", "4a", 0.3448, 0.0731, 0.4279], ["H", "4a", 0.3455, 0.0401, 0.6748], ["H", "4a", 0.3962, 0.1528, 0.1197]]}}, "values": {"formation_energy_eV_per_atom": -0.57, "energy_above_hull_meV_per_atom": 0, "cohesive_energy_eV_per_atom": 3.63, "band_gap_eV": 3.25, "gap_is_direct": false, "least_direct_gap_eV": 3.29, "density_g_per_cm3": 2.55, "volume_Å3_per_atom": 10.49, "magnetic_order": "none", "dimensions_of_bonding": 3, "is_polar": true, "nearest_neighbours_Å": {"N–H": 1.02, "La–N": 2.46, "Na–N": 2.51}, "neighbours": {"Na": "6 N at 2.51 to 2.86 Å [NaN₆ octahedron, uneven bonds, angles 83 to 98°]", "La": "6 N at 2.46 to 2.74 Å [LaN₆ octahedron, uneven bonds, angles 80 to 97°]", "N1 and N3": "2 H at 1.02 Å (102° apart), 1 La at 2.46 to 2.48 Å and 2 Na at 2.51 to 2.72 Å", "N2 and N4": "2 H at 1.02 Å (104° apart), 2 La at 2.54 to 2.74 Å and 1 Na at 2.72 to 2.86 Å", "H1, H2, H4, H5, H6 and H8": "1 N at 1.02 Å, facing 1 N at 2.76 to 3.00 Å (N–H···N 136 to 173°, beyond van der Waals contact)", "H3": "1 N at 1.02 Å, facing 1 N at 2.74 Å (N–H···N 154°)", "H7": "1 N at 1.02 Å, facing 1 N at 3.07 Å (N–H···N 113°, beyond van der Waals contact)"}, "shortest_distances_of_other_pairs_Å": {"Na–La": 3.58, "Na–Na": 3.66, "La–La": 3.98}, "lowest_mixture_of_other_formulas": [{"formula": "NH3", "space_group": "P2_13", "share_of_atoms": 0.571, "formation_energy_eV_per_atom": -0.34, "structure_is_from": "the Materials Project"}, {"formula": "NaNH2", "space_group": "Fddd", "share_of_atoms": 0.286, "formation_energy_eV_per_atom": -0.415, "structure_is_from": "the Materials Project"}, {"formula": "LaN", "space_group": "I4mm", "share_of_atoms": 0.143, "formation_energy_eV_per_atom": -1.531, "structure_is_from": "our own calculations"}], "energy_above_that_mixture_meV_per_atom": -39}, "notes_on_the_results": {"notes": ["Through its 6 N, Na shares edges with 2 Na and 3 La, and corners with 2 La. Through its 6 N, La shares edges with 3 Na and 2 La, and corners with 2 Na.", "The formation energy is relative to bcc Na, double hcp La, N₂ molecules and H₂ molecules.", "The LaN in the mixture lies 12 meV per atom below a measured form, which is in space group Fm-3m (COD 1537959).", "No moments survive from a start with parallel spins.", "The band gap is indirect, from a point near k = (0.28, 0, 0.09) to Γ. The least direct gap lies at Γ. Here k is in the reciprocal axes of the conventional cell."]}, "run_times": {"relaxation_and_ground_state": ["The learned potential PET-MAD, first guess at the structure, which DFT may not use (28 atoms): 24 s on 4 vCPUs (AMD EPYC).", "r²SCAN single point, 2 runs (28 atoms): 8 s (144 k-points) and 17 s (40 k-points, spin-polarised) on 16 vCPUs.", "r²SCAN relaxation (28 atoms, 40 k-points, 13 steps): 41 s on 16 vCPUs (Intel Xeon).", "r²SCAN single point with band energies, 2 runs (28 atoms, 40 k-points): 7 s (bands at 16 k-points) and 34 s (bands at 91 k-points) on 16 vCPUs.", "Together these used 30 vCPU-minutes."]}}